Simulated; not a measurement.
{"formula": "Nb3Mo2Mn", "space_group": "Cmmm", "property": "electric field gradients and quadrupole couplings", "method": {"name": "r²SCAN", "program": "dft", "known_error": "In our tests on 74 crystals, none a known magnet or with a U, 83 quadrupole couplings lay typically 10% from the measured ones, but small ones can be far off, and in four salts with nearly degenerate d orbitals Fe's Mössbauer splittings were mostly 1.6 to 3 times too large."}, "notes": ["The gradients are for atoms at rest. Vzz is the tensor's principal value of largest size. A coupling is the size of eQVzz/h, for the isotope's tabulated quadrupole moment Q (Stone, IAEA, INDC(NDS)-0833, 2021). A site's number counts its element's sites in the structure's order.", "The gradients are those of the magnetic state, whose order, uneven filling of the orbitals or slight distortion can give a site a gradient or an asymmetry that the structure's symmetry forbids. Where it makes a site's atoms differ, the largest is given. An NQR line leaves out the hyperfine field of that order, which would split it.", "The remaining notes are on the crystal's structure and ground state.", "r²SCAN can give a metal moments that are too large, or that the real one lacks, and can choose the wrong order."], "caution": "Some of these results are doubtful; see the notes after them.", "values": {"sites": {"Nb1": {"Vzz_1e21_V_per_m2": 1.0, "asymmetry": 0.65, "Vzz_axis": "along b", "isotope": "93Nb", "quadrupole_coupling_size_MHz": 7.77, "highest_NQR_line_MHz": 1.25}, "Nb2": {"Vzz_1e21_V_per_m2": 0.88, "asymmetry": 0.4, "Vzz_axis": "along a", "isotope": "93Nb", "quadrupole_coupling_size_MHz": 6.82, "highest_NQR_line_MHz": 1.12}, "Mo1": {"Vzz_1e21_V_per_m2": 1.34, "asymmetry": 0.0, "isotope": "95Mo", "quadrupole_coupling_size_MHz": 0.713, "highest_NQR_line_MHz": 0.214}, "Mo2": {"Vzz_1e21_V_per_m2": -4.98, "asymmetry": 0.05, "isotope": "95Mo", "quadrupole_coupling_size_MHz": 2.65, "highest_NQR_line_MHz": 0.794}, "Mo3": {"Vzz_1e21_V_per_m2": 5.02, "asymmetry": 0.09, "isotope": "95Mo", "quadrupole_coupling_size_MHz": 2.67, "highest_NQR_line_MHz": 0.799}, "Mn": {"Vzz_1e21_V_per_m2": -0.99, "asymmetry": 0.03, "isotope": "55Mn", "quadrupole_coupling_size_MHz": 7.9, "highest_NQR_line_MHz": 2.37}}}, "structure": {"cell": {"a": 4.526, "b": 13.578, "c": 6.394}, "sites": [["Nb", "4k", 0, 0, 0.2481], ["Nb", "8n", 0, 0.3337, 0.2473], ["Mo", "2b", 0.5, 0, 0], ["Mo", "2c", 0.5, 0, 0.5], ["Mo", "4i", 0, 0.1671, 0], ["Mn", "4j", 0, 0.1688, 0.5]], "relaxed_in": "r²SCAN", "starting_structure": "a calculated one from the Alexandria database"}, "ground_state": {"method": "r²SCAN", "program": "dft", "energy_above_hull_meV_per_atom": 57, "magnetic_order": "antiferromagnetic"}, "notes_on_the_results": {"notes": ["At Nb1, a coarser mesh of k-points changes the gradient by 7%.", "At Nb2, a coarser mesh of k-points changes the gradient by 14%.", "By Löwdin's projections, Nb1's d orbitals hold 4.30 electrons, and dxy + dx²−y² − (dxz + dyz)/2 − dz² is +0.04, with z along the axis of Vzz; Nb2's d orbitals hold 4.32 electrons, and dxy + dx²−y² − (dxz + dyz)/2 − dz² is +0.02, with z along the axis of Vzz. These counts move charge from anions to cations, so they compare only between sites with like neighbours, and to about 0.03 electron. A positive imbalance makes Vzz more positive, but uneven p orbitals, which aren't counted, often outweigh it.", "At Mo1, Mo2, Mo3 and Mn, a coarser mesh of k-points may change the gradient by up to a quarter, or by 0.04 × 10²¹ V/m² where it is small."]}, "run_times": {"this_property": ["r²SCAN single point with electric field gradients, 2 runs (24 atoms, spin-polarised): 70 s (216 k-points) and 2.8 min (576 k-points) on 16 vCPUs (AMD EPYC).", "r²SCAN single point (24 atoms, 216 k-points, spin-polarised): 82 s on 16 vCPUs (AMD EPYC).", "Together these used 85 vCPU-minutes."]}}